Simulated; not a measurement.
{"formula": "CaSn2Te3", "space_group": "Immm", "property": "infrared spectrum", "method": {"name": "r²SCAN+rVV10, from the harmonic vibrations at Γ and the Born charges, with the response to a field in r²SCAN", "program": "dft", "known_error": "In our tests of r²SCAN on 200 measured infrared and Raman lines of 41 crystals, half of the frequencies were within 1.6% and nine in ten within 7%, soft ones worst, but no intensity was compared with a measurement."}, "notes": ["By symmetry, the optical modes are 2Ag + 2B2g + 2B3g, seen in Raman spectra alone; and 3B1u + 3B2u + 3B3u, seen in infrared spectra alone.", "Only a few kinds of bond are examined in naming a mode's motion, so it may also stretch others.", "The lines are at their harmonic, transverse frequencies. Stability away from Γ wasn't calculated. Intensities are areas, averaged over directions and for a mole of the formula as it's written. A relative one has the largest as 100, and is null where symmetry forbids the line. Brackets give the direction of the field that is absorbed. Only the main shares of the kinetic energy are given.", "The values leave out spin–orbit coupling.", "The remaining notes are on the crystal's structure and ground state.", "Without spin–orbit coupling, a narrow gap in r²SCAN+rVV10 of a compound of Sb, Te, Hg or Tl can be too wide as well as too narrow.", "With spin–orbit coupling a gap in r²SCAN+rVV10 is usually too narrow, so it needn't be nearer the real one than the gap without."], "caution": "Some of these results are doubtful; see the notes after them.", "values": {"infrared_active_lines": 9, "strongest_line_cm-1": 23, "its_intensity_km_per_mol": 1454, "total_intensity_km_per_mol": 3801, "highest_polar_longitudinal_frequency_cm-1": 189, "lines": [{"frequency_cm-1": 23, "symmetry": "B2u (∥ b)", "relative_intensity": 100, "raman_active": false, "kinetic_energy": "Sn 60%, Te 38%"}, {"frequency_cm-1": 42, "symmetry": "B3u (∥ a)", "relative_intensity": 59, "raman_active": false, "kinetic_energy": "Sn 64%, Te 33%"}, {"frequency_cm-1": 50, "symmetry": "B3g", "relative_intensity": null, "raman_active": true, "kinetic_energy": "Sn 94%"}, {"frequency_cm-1": 61, "symmetry": "B2g", "relative_intensity": null, "raman_active": true, "kinetic_energy": "Sn 98%"}, {"frequency_cm-1": 61, "symmetry": "B2u (∥ b)", "relative_intensity": 3, "raman_active": false, "kinetic_energy": "Te 81%, Ca 15%"}, {"frequency_cm-1": 64, "symmetry": "B3g", "relative_intensity": null, "raman_active": true, "kinetic_energy": "Te 94%"}, {"frequency_cm-1": 79, "symmetry": "B1u (∥ c)", "relative_intensity": 52, "raman_active": false, "kinetic_energy": "Sn 60%, Te 39%"}, {"frequency_cm-1": 87, "symmetry": "B3u (∥ a)", "relative_intensity": 6, "raman_active": false, "kinetic_energy": "Te 94%"}, {"frequency_cm-1": 92, "symmetry": "B2g", "relative_intensity": null, "raman_active": true, "kinetic_energy": "Te 98%"}, {"frequency_cm-1": 92, "symmetry": "Ag", "relative_intensity": null, "raman_active": true, "kinetic_energy": "Sn 57%, Te 43%"}, {"frequency_cm-1": 95, "symmetry": "B1u (∥ c)", "relative_intensity": 0, "raman_active": false, "kinetic_energy": "Te 94%"}, {"frequency_cm-1": 111, "symmetry": "Ag", "relative_intensity": null, "raman_active": true, "kinetic_energy": "Te 57%, Sn 43%"}, {"frequency_cm-1": 155, "symmetry": "B3u (∥ a)", "relative_intensity": 17, "raman_active": false, "kinetic_energy": "Ca 85%, Te 15%", "motion": "stretches Ca–Te"}, {"frequency_cm-1": 172, "symmetry": "B1u (∥ c)", "relative_intensity": 15, "raman_active": false, "kinetic_energy": "Ca 89%", "motion": "stretches Ca–Te"}, {"frequency_cm-1": 175, "symmetry": "B2u (∥ b)", "relative_intensity": 8, "raman_active": false, "kinetic_energy": "Ca 77%, Te 23%", "motion": "stretches Ca–Te"}]}, "structure": {"cell": {"a": 4.492, "b": 6.334, "c": 13.536}, "sites": [["Ca", "2a", 0, 0, 0], ["Sn", "4i", 0, 0, 0.3339], ["Te", "2d", 0.5, 0, 0.5], ["Te", "4j", 0.5, 0, 0.1668]], "relaxed_in": "r²SCAN+rVV10", "starting_structure": "a calculated one from the Alexandria database"}, "ground_state": {"method": "r²SCAN+rVV10", "program": "dft", "energy_above_hull_meV_per_atom": 28, "magnetic_order": "none"}, "notes_on_the_results": {"notes": ["The Born charges, as means over directions and each element's atoms, are 2.35 for Ca, 5.84 for Sn and −4.67 for Te. A line's dipole needn't follow from the mean Born charges, since their principal values run from 1.51 to 3.20 for Ca, from 4.60 to 7.07 for Sn and from −6.78 to −2.08 for Te.", "The polar mode at 23 cm⁻¹ is so soft that a small error in the forces would move it far."]}, "run_times": {"this_property": ["r²SCAN+rVV10 finite-difference Γ-point phonons with their ground state, 2 runs (6 atoms): 45 s (192 k-points) and 2.4 min (960 k-points) on 16 vCPUs (AMD EPYC).", "r²SCAN DFPT permittivity and Born charges with their ground state (6 atoms, 192 k-points, 768-point k-mesh for the density and further k-points of its own for the field's response): 62 s on 16 vCPUs (AMD EPYC).", "Together these used 67 vCPU-minutes."]}}